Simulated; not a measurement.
{"formula": "CuNiS2", "space_group": "Pmn2_1", "property": "band gap", "method": {"name": "HSE06, without phonons or spin–orbit coupling", "program": "dft", "known_error": "In our tests HSE06 closed several narrow gaps, of up to 0.3 eV, and an optical one of 0.75 eV. A zero can also be false where the real crystal has a lower symmetry."}, "notes": ["The calculation keeps the crystal's symmetry, so it could miss a gap that needs orbitals or charges to order, or atoms to pair."], "values": {"band_gap_eV": 0.0}, "structure": {"cell": {"a": 3.312, "b": 6.245, "c": 5.867}, "sites": [["Cu", "2a", 0, 0.1004, 0], ["Ni", "2a", 0, 0.6712, 0.0454], ["S", "2a", 0, 0.1381, 0.3777], ["S", "2a", 0, 0.3993, 0.789]], "relaxed_in": "r²SCAN", "starting_structure": "a calculated one from the Alexandria database"}, "ground_state": {"method": "r²SCAN", "program": "dft", "energy_above_hull_meV_per_atom": 15, "band_gap_eV": 0.0, "magnetic_order": "none"}, "run_times": {"this_property": ["HSE06 single point with band energies (8 atoms, 128 k-points, bands at 7 k-points): 27 s on 16 vCPUs (AMD EPYC).", "HSE06 single point (8 atoms, 128 k-points): 15 s on 16 vCPUs (AMD EPYC).", "Together these used 11 vCPU-minutes."]}}